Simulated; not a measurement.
{"formula": "Sc2Ru4Ga3", "space_group": "C2/m", "property": "plasma frequency and Fermi velocity", "method": {"name": "r²SCAN", "program": "The DFT code and BoltzTraP2 26.3.1", "known_error": "In our tests on 28 metals, its plasma frequencies missed the measured ones by 13% in the median and were mostly too high, most of all in the magnets Fe and FeSn, at 1.7 and 2.6 times the measured."}, "notes": ["BoltzTraP2 interpolated the bands from 1132 irreducible k-points. The sums over the Fermi surface are at 300 K, without spin–orbit coupling. The plasma frequency is Drude's, unscreened. All electrons are taken to have one mean free path λ, which isn't calculated. Correlations that make electrons heavier are left out."], "values": {"plasma_frequency_eV": 2.68, "rms_fermi_velocity_1e5_m_per_s": 3.49, "resistivity_times_mean_free_path_1e-16_ohm_m2": 25.3, "lowest_plasma_frequency_eV": 2.18, "highest_plasma_frequency_eV": 3.17, "resistivity_times_mean_free_path_along_best_axis_1e-16_ohm_m2": 18.8, "resistivity_times_mean_free_path_along_worst_axis_1e-16_ohm_m2": 34.1}, "structure": {"cell": {"a": 7.904, "b": 4.331, "c": 8.019, "beta": 97.45}, "sites": [["Sc", "4i", 0.3093, 0, 0.7764], ["Ru", "4i", 0.0405, 0, 0.3571], ["Ru", "4i", 0.3494, 0, 0.1066], ["Ga", "2a", 0, 0, 0], ["Ga", "4i", 0.3584, 0, 0.4163]], "relaxed_in": "r²SCAN", "starting_structure": "a calculated one from the Alexandria database"}, "ground_state": {"method": "r²SCAN", "program": "dft", "energy_above_hull_meV_per_atom": 43, "magnetic_order": "none"}, "notes_on_the_results": {"notes": ["The plasma frequency is 3.17 eV at 3° from a, 2.59 along b and 2.18 at 3° from the normal to the ab plane, with a root mean square of 2.68. On their own k-mesh, these sums have 0.34 states per eV and atom at the Fermi level.", "The resistivity times λ is 18.8 × 10⁻¹⁶ Ω m² at 5° from a, 27.7 along b and 34.1 at 5° from the normal to the ab plane, with a harmonic mean of 25.3."]}, "run_times": {"this_property": ["r²SCAN single point with band energies, 5 runs (9 atoms, 324 k-points): from 10 s (bands at 163 k-points) to 26 s (bands at 1,132 k-points) on 16 vCPUs (AMD EPYC), summing to 81 s.", "BoltzTraP2, band interpolation and Boltzmann transport, 3 runs (9 atoms, 6 bands): from 3 s (424 irreducible k-points) to 7 s (1,132 irreducible k-points) on 4 vCPUs (AMD EPYC), summing to 14 s.", "Together these used 23 vCPU-minutes."]}}